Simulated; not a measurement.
{"formula": "CaCo3", "space_group": "R-3m", "property": "electric field gradients and quadrupole couplings", "method": {"name": "r²SCAN", "program": "dft", "known_error": "In our tests on 74 crystals, none a known magnet or with a U, 83 quadrupole couplings lay typically 10% from the measured ones, but small ones can be far off, and in four salts with nearly degenerate d orbitals Fe's Mössbauer splittings were mostly 1.6 to 3 times too large."}, "notes": ["The gradients are for atoms at rest. Vzz is the tensor's principal value of largest size. A coupling is the size of eQVzz/h, for the isotope's tabulated quadrupole moment Q (Stone, IAEA, INDC(NDS)-0833, 2021). A site's number counts its element's sites in the structure's order.", "The gradients are those of the magnetic state, whose order, uneven filling of the orbitals or slight distortion can give a site a gradient or an asymmetry that the structure's symmetry forbids. Where it makes a site's atoms differ, the largest is given. An NQR line leaves out the hyperfine field of that order, which would split it.", "The remaining notes are on the crystal's structure and ground state.", "r²SCAN puts the magnetic metals Cr, Fe and Co too low in energy beside many of their compounds, so one that has been made can seem unstable, most of all where that element is among its competing phases.", "r²SCAN can give a metal moments that are too large, or that the real one lacks, and can choose the wrong order."], "caution": "Some of these results are doubtful; see the notes after them.", "structure": {"cell": {"a": 5.13, "c": 23.494}, "sites": [["Ca", "3a", 0, 0, 0], ["Ca", "6c", 0, 0, 0.1428], ["Co", "3b", 0, 0, 0.5], ["Co", "6c", 0, 0, 0.3315], ["Co", "18h", 0.1701, 0.8299, 0.2531]], "relaxed_in": "r²SCAN", "starting_structure": "a calculated one from the Open Quantum Materials Database"}, "values": {"sites": {"Ca1": {"Vzz_1e21_V_per_m2": 3.57, "asymmetry": 0.0, "isotope": "43Ca", "quadrupole_coupling_size_MHz": 3.52, "highest_NQR_line_MHz": 0.754}, "Ca2": {"Vzz_1e21_V_per_m2": 0.44, "asymmetry": 0.0, "isotope": "43Ca", "quadrupole_coupling_size_MHz": 0.431, "highest_NQR_line_MHz": 0.092}, "Co1": {"Vzz_1e21_V_per_m2": 1.9, "asymmetry": 0.0, "Vzz_axis": "along c", "isotope": "59Co", "quadrupole_coupling_size_MHz": 19.3, "highest_NQR_line_MHz": 4.14}, "Co2": {"Vzz_1e21_V_per_m2": -3.75, "asymmetry": 0.0, "Vzz_axis": "along c", "isotope": "59Co", "quadrupole_coupling_size_MHz": 38.1, "highest_NQR_line_MHz": 8.16}, "Co3": {"Vzz_1e21_V_per_m2": -4.36, "asymmetry": 0.82, "Vzz_axis": "at right angles to c", "isotope": "59Co", "quadrupole_coupling_size_MHz": 44.2, "highest_NQR_line_MHz": 8.79}}}, "ground_state": {"method": "r²SCAN", "program": "dft", "energy_above_hull_meV_per_atom": 121, "magnetic_order": "ferromagnetic"}, "notes_on_the_results": {"notes": ["By Löwdin's projections, Co1's d orbitals hold 7.78 electrons, and dxy + dx²−y² − (dxz + dyz)/2 − dz² is +0.29, with z along the axis of Vzz; Co2's d orbitals hold 7.75 electrons, and dxy + dx²−y² − (dxz + dyz)/2 − dz² is +0.09, with z along the axis of Vzz; Co3's d orbitals hold 7.77 electrons, and dxy + dx²−y² − (dxz + dyz)/2 − dz² is +0.06, with z along the axis of Vzz. These counts move charge from anions to cations, so they compare only between sites with like neighbours, and to about 0.03 electron. A positive imbalance makes Vzz more positive, but uneven p orbitals, which aren't counted, often outweigh it.", "At Ca1 and Ca2, a coarser mesh of k-points may change the gradient by up to a quarter, or by 0.04 × 10²¹ V/m² where it is small.", "Where the asymmetry is near 1, Vzz's sign and axis say little."]}, "run_times": {"this_property": ["r²SCAN single point with electric field gradients, 2 runs (12 atoms, spin-polarised): 53 s (500 k-points) and 99 s (1,323 k-points) on 16 vCPUs (Intel Xeon).", "r²SCAN single point (12 atoms, 500 k-points, spin-polarised): 27 s on 16 vCPUs (Intel Xeon).", "Together these used 48 vCPU-minutes."]}}